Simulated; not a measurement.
{"formula": "Cs2CrVS4", "space_group": "Fddd", "property": "effective masses", "method": {"name": "r²SCAN+rVV10 without spin–orbit coupling or phonons, as the bare bands' conductivity masses, averaged over each edge's carriers at 300 K", "program": "The DFT code and BoltzTraP2 26.3.1"}, "notes": ["A carrier's mass is the harmonic mean over directions.", "The distance to the next band is the least at one k-point, among the states within 0.1 eV of the edge.", "A density-of-states mass is that of one band with both spins which would hold as many carriers.", "The moments are held in their order, which a real crystal may have lost at 300 K. Another order, even of nearly the same energy, can halve or double a heavy mass.", "Coordinates of k are in the reciprocal axes of the conventional cell.", "The remaining notes are on the crystal's structure and ground state.", "r²SCAN+rVV10 can choose the wrong magnetic order, or give one to a crystal that really has none."], "caution": "Some of these results are doubtful; see the notes after them.", "structure": {"origin_choice": 2, "cell": {"a": 5.682, "b": 13.78, "c": 24.211}, "sites": [["Cs", "16g", 0.125, 0.125, 0.3008], ["Cr", "8a", 0.125, 0.125, 0.125], ["V", "8b", 0.125, 0.125, 0.625], ["S", "32h", 0.1429, 0.2825, 0.426]], "relaxed_in": "r²SCAN+rVV10", "starting_structure": "a calculated one from the Alexandria database"}, "values": {"electron_mass_mₑ": 5.0, "electron_masses_by_direction_mₑ": {"along b": 4.4, "along a": 4.5, "along c": 6.9}, "electron_density_of_states_mass_mₑ": 5.0, "effective_density_of_conduction_states_at_300_K_per_cm3": 2.8e+20, "conduction_bottom_at": "Γ", "distance_to_the_next_conduction_band_of_its_spin_eV": 0.0, "distance_to_the_conduction_bottom_of_the_other_spin_eV": 0.01, "hole_mass_mₑ": 2.0, "hole_masses_by_direction_mₑ": {"along a": 1.1, "along b": 2.9, "along c": 3.4}, "hole_density_of_states_mass_mₑ": 1.7, "effective_density_of_valence_states_at_300_K_per_cm3": 5.5e+19, "valence_top_at": "near k = (0.53, 0.02, 0.05)", "distance_to_the_next_valence_band_of_its_spin_eV": 0.02, "distance_to_the_valence_top_of_the_other_spin_eV": 1.85}, "ground_state": {"method": "r²SCAN+rVV10", "program": "dft", "energy_above_hull_meV_per_atom": 75, "magnetic_order": "ferromagnetic", "kind_of_order_is_decided_in_this_method": false}, "notes_on_the_results": {"notes": ["The gap of these bands, 0.25 eV, is well under HSE06's, 1.12, but HSE06 can overstate the gaps of such compounds, so either may be the nearer.", "The real crystal may be a metal, without these band edges.", "The remaining notes are on the crystal's structure and ground state.", "The magnetic order is undecided, since the lowest states are too close to rank with confidence.", "The gap depends on the order: in r²SCAN+rVV10 and on the same k-points, another state, with opposed spins and no net moment, has a gap that is 0.07 eV wider.", "Calculated moments can open a gap as narrow as this crystal's in one that is really a metal, as r²SCAN's do in TaSe₂, though a real gap may also be wider."], "on_the_method": {"known_error": "We have no test on magnets or on bands as narrow as its electrons', whose masses depend strongly on the functional, and whose real carriers often hop as small polarons."}}, "run_times": {"this_property": ["r²SCAN+rVV10 single point with band energies, 6 runs (16 atoms, 160 k-points, spin-polarised): from 38 s (bands at 40 k-points) to 1.9 min (bands at 320 k-points) on 16 vCPUs (Intel Xeon), summing to 7.8 min.", "BoltzTraP2, band interpolation and Boltzmann transport (16 atoms, 14 bands, 379 irreducible k-points): 6 s on 4 vCPUs (AMD EPYC).", "Together these used 2.1 vCPU-hours."]}}